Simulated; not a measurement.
{"molecule": "WF(OH)", "what": "How fluoro(hydroxo)tungsten ionises, takes up an electron and breaks into ions, in the gas", "formula": "HFOW", "ligands": {"OH": "hydroxo"}, "about": "Each species is calculated as one molecule in vacuum, in its lowest form found. Molecules are chosen to fill series, and some have never been made.", "series": ["The ions of MF(OH), in the gas", "The ions of W(OH)X, in the gas", "The ions of WFX, in the gas", "The ions of WFₙ(OH), in the gas", "The ions of WF₂₋ₙ(OH)ₙ, in the gas", "Ions by the loss of F from MF(OH), in the gas", "Ions by the loss of X from W(OH)X, in the gas", "Ions by the loss of F from WFX, in the gas", "Ions by the loss of F from WFₙ(OH), in the gas", "Ions by the loss of OH from MF(OH), in the gas", "Ions by the loss of OH from W(OH)X, in the gas", "Ions by the loss of X from WFX, in the gas", "Ions by the loss of OH from WFₙ(OH), in the gas"], "method": {"program": "PySCF 2.15.1, with density fitting. Our own code converges most of its orbitals, by direct minimisation, moves the atoms, and does some of its sums in a faster order.", "structures": "Relaxed in ωB97X-D3(BJ) and def2-TZVP (def2-SVP on C and H past 12 atoms), with core potentials beyond Kr, and with diffuse s and p functions for an anion. Differences of its forces gave the harmonic vibrations. Hirshfeld's charges and spins rest on spherical, spin-restricted Hartree–Fock atoms in their ground configurations, with fractional fillings.", "search": "A neutral's shapes, conformers and spins were searched with the learned potential OrbMol-v2, and then with DFT. Each ion was relaxed in its likely spins, first in def2-SVP, from the neutral's structure, from forms that the potential proposed and, with up to 8 atoms, from stretched and bent ones. It's the lowest form that any start reached, even if its bonds changed. Other isomers weren't searched for, and may lie lower.", "energies": "Differences of single points on those structures, with all electrons and scalar relativity (X2C), in x2c-TZVPPall with diffuse s, p and d functions (on H, x2c-TZVPall with a diffuse s). Each electronic state is the lowest found in ωB97X-D3(BJ), and the other methods start from it. Open shells are unrestricted, and so is a singlet where that was found to lower it. The main method is ωB97M-V, whose VV10 term is added after convergence, and B2GP-PLYP is a double hybrid. Each species has the spin that is lowest in ωB97M-V, unless all three other functionals put another lower. PBE0, and r²SCAN more so, tend to spread a hole or an extra electron too widely, which makes such ions too stable. An anion counts only if it holds its electron, in ωB97M-V and at its own structure, since the energy of one that doesn't depends on the basis.", "CCSD(T)": "On BHandHLYP's determinant of the same state, in x2c-QZVPPall with diffuse s to f functions (on H, x2c-TZVPPall with diffuse s and p). The empty orbitals are cut to the natural ones with fillings over about 10⁻⁴, and MP2 adds the rest. The valence is correlated, with the outer core of groups 1 to 12 and the filled d shell of groups 13 and 14. It isn't extrapolated to a complete basis.", "shared_terms": "Every method's value includes the same spin–orbit shift, from two-component X2C with Boettger's screening, in a split-valence basis, with 30% exact and 70% non-collinear Slater exchange, whose spin part is scaled where a transition metal's spin would otherwise change. In tests that scaling itself lowered a state by up to 0.14 eV (2% of an ionisation energy), and which states had it isn't recorded. The shift can also miss much of a degenerate level's lowering, which matters most in small radicals of heavy metals. Adiabatic values and thresholds are for 0 K, with the same unscaled zero-point energies. Vertical ones have none. An affinity is positive where the anion lies below the neutral.", "neutrals_whose_search_was_refined_in_PBE0-D3(BJ)_in_dft": ["WF", "OH"]}, "checks_against_measurements": ["On 24 measured vertical ionisation energies of transition metals' compounds (d⁰ and d¹⁰ halides and oxides, metallocenes and two carbonyls), ωB97M-V is off by a mean of 0.22 eV (2.3%), which passes the limit of 5% that was set beforehand, as do its trends. It had no case like this one, so this counts as unchecked.", "On 23 measured adiabatic ionisation energies of transition metals' compounds (small oxides, carbonyls, Cp compounds and three monofluorides), ωB97M-V is off by a mean of 0.22 eV (2.9%), which passes the limit of 5% that was set beforehand, as do its trends. It had no case like this one, so this counts as unchecked.", "On 36 measured adiabatic electron affinities of transition metals' compounds (mostly oxides and carbonyls, with only two halides), ωB97M-V is off by a mean of 0.20 eV (9.8%), which passes the limit of 12% that was set beforehand, as do its trends. It had no case like this one, so this counts as unchecked.", "On 14 measured vertical detachment energies (two thirds of them of metal halides' closed-shell anions), ωB97M-V is off by a mean of 0.13 eV (2.7%), but that is too few to judge. It gave no value for 1 more. Its mean signed error is -2.0%, and its largest is 0.22 eV. Its differences between related molecules are 17% off, and 5 of the 5 that are clearly not zero have the right sign. The other methods' mean errors are PBE0-D3(BJ) 11.1% on 14, r²SCAN-D4 15.0% on 14, B2GP-PLYP-D3(BJ) 5.4% on 14, CCSD(T) 1.2% on 14.", "On 16 measured thresholds of dissociative ionisation (of halomethanes, three hydrides and three carbonyls), ωB97M-V is off by a mean of 0.25 eV (2.1%), which passes the limit of 3% that was set beforehand, as do its trends. It had no case like this one, so this counts as unchecked.", "Vertical affinities and the other thresholds have no check of their own."], "check_of_the_search": "120 of these molecules, of up to 25 atoms, were drawn at random and calculated again from other starts, with twice the search. Of 63 main-group ones, 59 kept their ionisation energies and adiabatic affinity within 0.05 eV (about 0.5% of an ionisation energy), and in 1 a value changed by over 0.2 eV or only one search found the ion. Of 57 with a transition metal, 54 kept their ionisation energies and adiabatic affinity within 0.05 eV (about 0.5% of an ionisation energy), and in none a value changed by over 0.2 eV or only one search found the ion.", "check_in_a_second_code": "Psi4 1.11 repeated ωB97M-V's single points for 56 small molecules drawn at random, from its own first guess and with no search for the electronic state. Of 99 adiabatic ionisation energies and affinities, 88 agree within 0.02 eV (about 0.2% of an ionisation energy, or 1% of an affinity), and 9 differ by over 0.1 eV. In 8 of those Psi4's total energies are the higher, as they would be if it stopped in a higher state. The median difference is 0.3 meV. ", "doubts": ["Some of these results are doubtful; see the notes after them."], "ionisation": {"vertical_ionisation_energy": {"eV": {"ωB97M-V": 7.93, "PBE0-D3(BJ)": 7.54, "r²SCAN-D4": 7.3, "B2GP-PLYP-D3(BJ)": 7.72, "CCSD(T)": 7.68}, "agreement": "They agree on its sign, and span 0.63 eV (8% of ωB97M-V's).", "of_which_eV": {"spin–orbit": 0.08}}, "adiabatic_ionisation_energy": {"eV": {"ωB97M-V": 7.87, "PBE0-D3(BJ)": 7.47, "r²SCAN-D4": 7.24, "B2GP-PLYP-D3(BJ)": 7.67, "CCSD(T)": 7.65}, "agreement": "They agree on its sign, and span 0.63 eV (8% of ωB97M-V's).", "of_which_eV": {"zero-point": 0.01, "spin–orbit": 0.08}}, "the_ion's_relaxation_from_the_neutral's_structure_in_ωB97M-V_eV": -0.06, "the_orbital_that_is_emptied_in_ωB97M-V": {"percent_on": {"W 6s": 67, "W 5d": 32}, "rms_radius_Å": 1.7, "without_that_electron_it_is_a": "quartet"}}, "attachment": {"vertical_electron_affinity": {"eV": {"ωB97M-V": 0.44, "PBE0-D3(BJ)": 0.6, "r²SCAN-D4": 0.79, "B2GP-PLYP-D3(BJ)": 0.59, "CCSD(T)": 0.69}, "agreement": "They agree on its sign, and span 0.35 eV (80% of ωB97M-V's).", "of_which_eV": {"spin–orbit": 0.2}}, "adiabatic_electron_affinity": {"eV": {"ωB97M-V": 0.7, "PBE0-D3(BJ)": 0.82, "r²SCAN-D4": 0.84, "B2GP-PLYP-D3(BJ)": 0.7, "CCSD(T)": 0.84}, "agreement": "They agree on its sign, and span 0.14 eV (20% of ωB97M-V's).", "of_which_eV": {"zero-point": 0.05, "spin–orbit": -0.09}}, "anion's_vertical_detachment_energy": {"eV": {"ωB97M-V": 1.14, "PBE0-D3(BJ)": 1.3, "r²SCAN-D4": 1.13, "B2GP-PLYP-D3(BJ)": 1.17, "CCSD(T)": 1.26}, "agreement": "They agree on its sign, and span 0.17 eV (15% of ωB97M-V's).", "of_which_eV": {"spin–orbit": -0.3}}, "the_ion's_relaxation_from_the_neutral's_structure_in_ωB97M-V_eV": -0.49, "the_extra_electron's_orbital_in_the_relaxed_anion_in_ωB97M-V": {"percent_on": {"W 5d": 84, "F 2p": 7}, "rms_radius_Å": 1.3, "without_that_electron_it_is_a": "triplet"}}, "breaking": {"a_threshold_is": "The least energy that an electron has to bring, for two parts at rest in their lowest forms. An ion can appear later than that, since no barrier or rate of breaking is calculated, and attachment happens only at the molecule's resonances, which aren't calculated either. A negative threshold means that the step gives out energy. To break a bond into neutrals or an ion pair, an electron usually has to excite the molecule first, which can take several eV more than the energy given. Only the breaks that are listed were calculated, and another, such as one within a ligand or the loss of H2 or HX, may need less.", "breaks": [{"parts": [{"species": "W(OH)", "name": "hydroxotungsten", "spins": {"W(OH)": "quartet", "W(OH)⁺": "quintet", "W(OH)⁻": "quintet"}, "in_ωB97M-V_eV": {"adiabatic ionisation energy": 7.5, "adiabatic electron affinity": 0.83}}, {"species": "F", "name": "fluorine atom", "spins": {"F": "doublet", "F⁺": "triplet", "F⁻": "singlet"}, "in_ωB97M-V_eV": {"adiabatic ionisation energy": 17.43, "adiabatic electron affinity": 3.34}}], "thresholds": [{"bond dissociation energy at 0 K": "WF(OH) → W(OH) + F", "eV": {"ωB97M-V": 6.4, "PBE0-D3(BJ)": 6.23, "r²SCAN-D4": 6.35, "B2GP-PLYP-D3(BJ)": 6.42, "CCSD(T)": 6.28}, "agreement": "They agree on its sign, and span 0.19 eV (3% of ωB97M-V's).", "of_which_eV": {"zero-point": -0.09, "spin–orbit": -0.15}}, {"dissociative ionisation": "e⁻ + WF(OH) → W(OH)⁺ + F + 2 e⁻", "eV": {"ωB97M-V": 13.9, "PBE0-D3(BJ)": 13.38, "r²SCAN-D4": 13.38, "B2GP-PLYP-D3(BJ)": 13.77, "CCSD(T)": 13.71}, "agreement": "They agree on its sign, and span 0.52 eV (4% of ωB97M-V's).", "of_which_eV": {"zero-point": -0.09, "spin–orbit": 0.07}, "dissociation_energy_of_WF(OH)⁺_into_these_in_ωB97M-V_eV": 6.03}, {"dissociative ionisation": "e⁻ + WF(OH) → W(OH) + F⁺ + 2 e⁻", "eV": {"ωB97M-V": 23.83, "PBE0-D3(BJ)": 23.66, "r²SCAN-D4": 23.88, "B2GP-PLYP-D3(BJ)": 23.79, "CCSD(T)": 23.61}, "agreement": "They agree on its sign, and span 0.27 eV (1% of ωB97M-V's).", "of_which_eV": {"zero-point": -0.09, "spin–orbit": -0.15}, "dissociation_energy_of_WF(OH)⁺_into_these_in_ωB97M-V_eV": 15.96}, {"dissociative attachment": "e⁻ + WF(OH) → W(OH)⁻ + F", "eV": {"ωB97M-V": 5.57, "PBE0-D3(BJ)": 5.3, "r²SCAN-D4": 5.34, "B2GP-PLYP-D3(BJ)": 5.64, "CCSD(T)": 5.37}, "agreement": "They agree on its sign, and span 0.34 eV (6% of ωB97M-V's).", "of_which_eV": {"zero-point": -0.1, "spin–orbit": 0.08}, "dissociation_energy_of_WF(OH)⁻_into_these_in_ωB97M-V_eV": 6.27}, {"dissociative attachment": "e⁻ + WF(OH) → W(OH) + F⁻", "eV": {"ωB97M-V": 3.06, "PBE0-D3(BJ)": 3.01, "r²SCAN-D4": 3.06, "B2GP-PLYP-D3(BJ)": 3.07, "CCSD(T)": 2.94}, "agreement": "They agree on its sign, and span 0.13 eV (4% of ωB97M-V's).", "of_which_eV": {"zero-point": -0.09, "spin–orbit": -0.15}, "dissociation_energy_of_WF(OH)⁻_into_these_in_ωB97M-V_eV": 3.76}, {"ion pair": "e⁻ + WF(OH) → W(OH)⁺ + F⁻ + e⁻", "eV": {"ωB97M-V": 10.56, "PBE0-D3(BJ)": 10.16, "r²SCAN-D4": 10.09, "B2GP-PLYP-D3(BJ)": 10.42, "CCSD(T)": 10.37}, "agreement": "They agree on its sign, and span 0.47 eV (4% of ωB97M-V's).", "of_which_eV": {"zero-point": -0.09, "spin–orbit": 0.07}}]}, {"parts": [{"species": "WF", "name": "tungsten monofluoride", "spins": {"WF": "sextet", "WF⁺": "quintet", "WF⁻": "quintet"}, "in_ωB97M-V_eV": {"adiabatic ionisation energy": 7.97, "adiabatic electron affinity": 1.36}}, {"species": "OH", "name": "hydroxyl radical", "spins": {"OH": "doublet", "OH⁺": "triplet", "OH⁻": "singlet"}, "in_ωB97M-V_eV": {"adiabatic ionisation energy": 12.98, "adiabatic electron affinity": 1.7}}], "thresholds": [{"bond dissociation energy at 0 K": "WF(OH) → WF + OH", "eV": {"ωB97M-V": 5.6, "PBE0-D3(BJ)": 5.05, "r²SCAN-D4": 4.95, "B2GP-PLYP-D3(BJ)": 5.59, "CCSD(T)": 5.42}, "agreement": "They agree on its sign, and span 0.65 eV (12% of ωB97M-V's).", "of_which_eV": {"zero-point": -0.14, "spin–orbit": 0.12}}, {"dissociative ionisation": "e⁻ + WF(OH) → WF⁺ + OH + 2 e⁻", "eV": {"ωB97M-V": 13.57, "PBE0-D3(BJ)": 13.14, "r²SCAN-D4": 13.05, "B2GP-PLYP-D3(BJ)": 13.52, "CCSD(T)": 13.42}, "agreement": "They agree on its sign, and span 0.52 eV (4% of ωB97M-V's).", "of_which_eV": {"zero-point": -0.13, "spin–orbit": 0.0}, "dissociation_energy_of_WF(OH)⁺_into_these_in_ωB97M-V_eV": 5.7}, {"dissociative ionisation": "e⁻ + WF(OH) → WF + OH⁺ + 2 e⁻", "eV": {"ωB97M-V": 18.57, "PBE0-D3(BJ)": 18.01, "r²SCAN-D4": 17.95, "B2GP-PLYP-D3(BJ)": 18.52, "CCSD(T)": 18.34}, "agreement": "They agree on its sign, and span 0.62 eV (3% of ωB97M-V's).", "of_which_eV": {"zero-point": -0.18, "spin–orbit": 0.12}, "dissociation_energy_of_WF(OH)⁺_into_these_in_ωB97M-V_eV": 10.7}, {"dissociative attachment": "e⁻ + WF(OH) → WF⁻ + OH", "eV": {"ωB97M-V": 4.24, "PBE0-D3(BJ)": 4.01, "r²SCAN-D4": 3.98, "B2GP-PLYP-D3(BJ)": 4.35, "CCSD(T)": 4.08}, "agreement": "They agree on its sign, and span 0.37 eV (9% of ωB97M-V's).", "of_which_eV": {"zero-point": -0.15, "spin–orbit": 0.1}, "dissociation_energy_of_WF(OH)⁻_into_these_in_ωB97M-V_eV": 4.94}, {"dissociative attachment": "e⁻ + WF(OH) → WF + OH⁻", "eV": {"ωB97M-V": 3.89, "PBE0-D3(BJ)": 3.48, "r²SCAN-D4": 3.34, "B2GP-PLYP-D3(BJ)": 3.85, "CCSD(T)": 3.64}, "agreement": "They agree on its sign, and span 0.55 eV (14% of ωB97M-V's).", "of_which_eV": {"zero-point": -0.14, "spin–orbit": 0.12}, "dissociation_energy_of_WF(OH)⁻_into_these_in_ωB97M-V_eV": 4.59}, {"ion pair": "e⁻ + WF(OH) → WF⁺ + OH⁻ + e⁻", "eV": {"ωB97M-V": 11.86, "PBE0-D3(BJ)": 11.56, "r²SCAN-D4": 11.43, "B2GP-PLYP-D3(BJ)": 11.78, "CCSD(T)": 11.64}, "agreement": "They agree on its sign, and span 0.43 eV (4% of ωB97M-V's).", "of_which_eV": {"zero-point": -0.13, "spin–orbit": 0.0}}]}], "notes": ["In ωB97M-V the lowest dissociative ionisation here is e⁻ + WF(OH) → WF⁺ + OH + 2 e⁻, at 13.57 eV. It's the lowest in the other methods too.", "In ωB97M-V the lowest dissociative attachment here is e⁻ + WF(OH) → W(OH) + F⁻, at 3.06 eV. It's the lowest in the other methods too."]}, "structures": [{"species": "WF(OH)", "spin": "triplet", "⟨S²⟩_in_ωB97M-V": 2.01, "spins_relaxed": ["singlet", "triplet", "quintet"], "electronic_energies_of_other_low_spins_over_this_one_eV": {"singlet": {"ωB97M-V": 0.35, "PBE0-D3(BJ)": 0.24, "r²SCAN-D4": -0.12, "B2GP-PLYP-D3(BJ)": 0.28, "note": "This is a mixture of spins (⟨S²⟩ is 1.00 in ωB97M-V), so the pure singlet's gap may differ much. It's probably about twice as large."}}, "starts_relaxed": {"by the learned potential": 78, "by DFT": 15}, "in_ωB97X-D3(BJ)": {"parts": [{"part": "W", "count": 1, "Hirshfeld_charge_e": 0.27, "Hirshfeld_spin": 2.02}, {"part": "F", "count": 1, "distances_Å": {"W–F": 1.846}, "Hirshfeld_charge_e": -0.21, "Hirshfeld_spin": -0.01}, {"part": "OH", "count": 1, "distances_Å": {"W–O": 1.815}, "Hirshfeld_charge_e": -0.07, "Hirshfeld_spin": -0.01}], "angles_degrees": {"F–W–O": [179]}, "zero_point_energy_eV": 0.413, "harmonic_wavenumbers_cm⁻¹": "79 84 494 499 702 815 3987", "atoms_Å": "W 0.000 0.000 0.000; F -1.458 1.091 -0.304; O 1.414 -1.094 0.311; H 2.138 -1.691 0.488"}}, {"species": "WF(OH)⁺", "spin": "quartet", "⟨S²⟩_in_ωB97M-V": 3.76, "spins_relaxed": ["doublet", "quartet"], "starts_relaxed": {"by the learned potential": 36, "by DFT": 10}, "in_ωB97X-D3(BJ)": {"parts": [{"part": "W", "count": 1, "Hirshfeld_charge_e": 1.04, "Hirshfeld_spin": 3.0}, {"part": "F", "count": 1, "distances_Å": {"W–F": 1.812}, "Hirshfeld_charge_e": -0.12, "Hirshfeld_spin": 0.01}, {"part": "OH", "count": 1, "distances_Å": {"W–O": 1.789}, "Hirshfeld_charge_e": 0.07, "Hirshfeld_spin": -0.01}], "angles_degrees": {"F–W–O": [166]}, "zero_point_energy_eV": 0.421, "harmonic_wavenumbers_cm⁻¹": "68 624 627 772 888 3817", "atoms_Å": "W 0.000 0.000 0.000; F -1.593 0.852 -0.140; O 1.321 -1.164 0.317; H 1.898 -1.902 0.557"}}, {"species": "WF(OH)⁻", "spin": "quartet", "⟨S²⟩_in_ωB97M-V": 3.78, "spins_relaxed": ["doublet", "quartet", "sextet"], "electronic_energies_of_other_low_spins_over_this_one_eV": {"doublet": {"ωB97M-V": 0.38, "PBE0-D3(BJ)": 0.32, "r²SCAN-D4": 0.07, "B2GP-PLYP-D3(BJ)": 0.3, "note": "This is a mixture of spins (⟨S²⟩ is 1.30 in ωB97M-V), so the pure doublet's gap may differ much."}}, "starts_relaxed": {"by the learned potential": 54, "by DFT": 12}, "in_ωB97X-D3(BJ)": {"parts": [{"part": "W", "count": 1, "Hirshfeld_charge_e": -0.31, "Hirshfeld_spin": 2.87}, {"part": "F", "count": 1, "distances_Å": {"W–F": 1.962}, "Hirshfeld_charge_e": -0.36, "Hirshfeld_spin": 0.06}, {"part": "OH", "count": 1, "distances_Å": {"W–O": 1.96}, "Hirshfeld_charge_e": -0.33, "Hirshfeld_spin": 0.06}], "angles_degrees": {"F–W–O": [177]}, "zero_point_energy_eV": 0.359, "harmonic_wavenumbers_cm⁻¹": "32 152 536 610 667 3798", "atoms_Å": "W 0.000 0.000 0.000; F -1.690 0.966 -0.245; O 1.732 -0.894 0.206; H 1.666 -1.799 0.534"}}], "notes_on_the_results": {"doubts": ["The methods disagree on the spin of WF(OH): the singlet is lower in r²SCAN-D4, by up to 0.12 eV. The relaxed WF(OH) is taken as the triplet in every method.", "The methods disagree on the spin of W(OH): the sextet is lower in PBE0-D3(BJ) and r²SCAN-D4, by up to 0.45 eV. The relaxed W(OH) is taken as the quartet in every method."]}, "run_times": ["search over shapes, conformers and spins, with the learned potential OrbMol-v2, 2 runs (3 to 4 atoms): 12 to 29 s each on 4 vCPUs (AMD EPYC).", "ωB97X-D3(BJ) relaxations of a neutral species, with its vibrations, and its single points in four functionals and with spin–orbit coupling, and its ions at that structure, its Hartree–Fock orbitals and its dipole in small fields, in PySCF, 5 runs (1 to 4 atoms): 14 to 851 s each on 4 vCPUs (AMD EPYC).", "CCSD(T) in a quadruple-zeta basis, in PySCF, 12 runs (2 to 4 atoms): 55 to 403 s each on 8 vCPUs (AMD EPYC, Intel Xeon).", "search over the ions' shapes, conformers and spins, with the learned potential OrbMol-v2, 2 runs (3 to 4 atoms): 20 to 30 s each on 4 vCPUs (AMD EPYC).", "ωB97X-D3(BJ) relaxations of a cation, with its vibrations, and its single points in four functionals and with spin–orbit coupling, in PySCF, 5 runs (1 to 4 atoms): 10 to 339 s each on 4 vCPUs (AMD EPYC, Intel Xeon).", "ωB97X-D3(BJ) relaxations of an anion, with its vibrations, and its single points in four functionals and with spin–orbit coupling, in PySCF, 5 runs (1 to 4 atoms): 13 to 642 s each on 4 vCPUs (AMD EPYC, Intel Xeon).", "CCSD(T) in a quadruple-zeta basis, in PySCF, 6 runs (1 to 2 atoms): 7 to 8 s each on 4 vCPUs (AMD EPYC)."]}